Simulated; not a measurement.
{"formula": "BeZnGe2As4", "space_group": "I-42m", "property": "Seebeck coefficient against doping and temperature", "of": {"carriers": "electrons"}, "method": {"name": "Boltzmann equation at a constant relaxation time, on r²SCAN's bands with spin–orbit coupling", "program": "The DFT code and BoltzTraP2 26.3.1", "known_error": "In our tests on six undoped semimetals at 300 K, it had the wrong sign in four, and missed the measured coefficients by 9 to 177 μV/K. In later tests with the DFT code on ScAs and WSi₂, whose bands overlap by over 1 eV, it had the right signs, and missed their small coefficients by up to 7 μV/K. In our tests on 18 doped crystals with gaps under 1 eV in r²SCAN, it missed 76 measured coefficients by 24 μV/K in the median, and nine in ten by under 100."}, "notes": ["BoltzTraP2 interpolated the bands from 264 k-points that symmetry leaves distinct, and misses further points near the edges by about 1 meV.", "The undoped values hang on the gap, and the coefficient above all on the assumption that electrons and holes have the same relaxation time.", "Each mass is that of one parabolic band with as many electrons and the same conductivity or Seebeck coefficient. Those are of the electrons alone, and count the undoped crystal's own among them.", "The values without an axis are for grains of all orientations side by side.", "While one sign of carrier conducts, the coefficient depends on how the relaxation time changes with energy, and not on its length. The second set of values has scattering in proportion to the density of states, which in doped crystals missed measurements by more, nearly always falling short, and sometimes had the wrong sign.", "Doping only moves the Fermi level in the static crystal's bands, which is crude at 10²¹ per cm³. Phonon drag and polarons are left out, and whether the crystal can be so doped or so heated isn't calculated."], "caution": "Some of these results are doubtful; see the notes after them.", "values": {"net_doping_per_cm3": [1e+18, 1e+19, 1e+20, 1e+21], "seebeck_coefficient_microvolt_per_K": {"300 K": [-100, -116, -38, null], "600 K": [-66, -112, -77, null], "900 K": [-53, -81, -111, null]}, "seebeck_coefficient_with_scattering_by_density_of_states_microvolt_per_K": {"300 K": [-101, -75, -11, null], "600 K": [-108, -99, -24, null], "900 K": [-101, -96, -39, null]}, "seebeck_coefficient_by_axis_microvolt_per_K": {"a": {"300 K": [-95, -116, -40, null], "600 K": [-67, -113, -78, null], "900 K": [-58, -86, -113, null]}, "c": {"300 K": [-113, -116, -36, null], "600 K": [-64, -110, -72, null], "900 K": [-40, -69, -105, null]}}, "conductivity_over_relaxation_time_1e18_per_ohm_m_s": {"300 K": [0.71, 2.0, 16, null], "600 K": [2.4, 3.0, 15, null], "900 K": [4.9, 5.3, 15, null]}, "conductivity_over_relaxation_time_by_axis_1e18_per_ohm_m_s": {"a": {"300 K": [0.76, 2.1, 17, null], "600 K": [2.5, 3.2, 17, null], "900 K": [5.2, 5.7, 16, null]}, "c": {"300 K": [0.62, 1.8, 13, null], "600 K": [2.1, 2.7, 13, null], "900 K": [4.3, 4.7, 12, null]}}, "undoped_seebeck_coefficient_microvolt_per_K": {"300 K": -71, "600 K": -58, "900 K": -49}, "undoped_seebeck_coefficient_with_scattering_by_density_of_states_microvolt_per_K": {"300 K": -96, "600 K": -109, "900 K": -101}, "undoped_seebeck_coefficient_by_axis_microvolt_per_K": {"a": {"300 K": -65, "600 K": -59, "900 K": -55}, "c": {"300 K": -86, "600 K": -56, "900 K": -36}}, "undoped_conductivity_over_relaxation_time_1e18_per_ohm_m_s": {"300 K": 0.65, "600 K": 2.3, "900 K": 4.9}, "undoped_conductivity_over_relaxation_time_by_axis_1e18_per_ohm_m_s": {"a": {"300 K": 0.7, "600 K": 2.4, "900 K": 5.2}, "c": {"300 K": 0.56, "600 K": 2.0, "900 K": 4.3}}, "undoped_carriers_of_each_sign_per_cm3": {"300 K": 2.2e+18, "600 K": 9e+18, "900 K": 2.1e+19}, "fermi_level_above_the_conduction_band_bottom_eV": {"300 K": [0.01, 0.07, 0.3, null], "600 K": [0.03, 0.06, 0.29, null], "900 K": [0.06, 0.08, 0.27, null]}, "conductivity_mass_in_electron_masses": {"300 K": [0.14, 0.14, 0.18, null], "600 K": [0.15, 0.15, 0.18, null], "900 K": [0.17, 0.17, 0.19, null]}, "seebeck_mass_in_electron_masses": {"300 K": [0.21, 0.22, 0.28, null], "600 K": [0.23, 0.23, 0.29, null], "900 K": [0.26, 0.26, 0.31, null]}, "highest_power_factor_over_relaxation_time_1e10_W_per_m_K2_s": {"300 K": 2.8, "600 K": 12, "900 K": 26}, "doping_at_that_power_factor_per_cm3": {"300 K": 1e+19, "600 K": 3e+20, "900 K": 3e+20}, "seebeck_coefficient_at_that_power_factor_microvolt_per_K": {"300 K": -101, "600 K": -55, "900 K": -81}, "with_a_coefficient_of_at_least_100_microvolt_per_K": {"highest_power_factor_over_relaxation_time_1e10_W_per_m_K2_s": {"600 K": 8.5, "900 K": 20}, "doping_at_that_power_factor_per_cm3": {"600 K": 5e+19, "900 K": 1e+20}, "seebeck_coefficient_at_that_power_factor_microvolt_per_K": {"600 K": -100, "900 K": -100}}, "gap_of_these_bands_eV": 0.0}, "structure": {"cell": {"a": 5.536, "c": 10.987}, "sites": [["Be", "2a", 0, 0, 0], ["Zn", "2b", 0, 0, 0.5], ["Ge", "4d", 0, 0.5, 0.25], ["As", "8i", 0.2367, 0.2367, 0.1157]], "relaxed_in": "r²SCAN", "starting_structure": "a calculated one from the Alexandria database"}, "ground_state": {"method": "r²SCAN", "program": "dft", "energy_above_hull_meV_per_atom": 15, "magnetic_order": "none"}, "notes_on_the_results": {"notes": ["The undoped crystal's own electrons and holes change the coefficient by 10 μV/K or more up to 10¹⁸ per cm³ at 300 K, up to 10¹⁹ at 600 K and up to 10¹⁹ at 900 K, and the second set's often at heavier doping and lower temperature too. Those values hang on the gap, and on giving electrons and holes the same relaxation time. r²SCAN can close a real gap. HSE06 gives these bands a gap of 0.37 eV.", "The bands have next to no gap or overlap, against a gap of 0.09 eV without spin–orbit coupling. A narrow gap or an overlap can change much with the method, and these results with it.", "Within 0.3 eV of their bottom, the conduction bands have minima at the zone-boundary point k = (0.5, 0.5, 0) (2 valleys) and at Γ (one valley, 0.25 eV higher). Here k is in the reciprocal axes of the conventional cell. Valleys with a barrier of under 15 meV between them count as one.", "A null Seebeck coefficient at one doping is where the Fermi level would lie over 0.5 eV beyond the gap, which wasn't calculated.", "The highest power factor is sought among the dopings of 10¹⁷ to 10²¹ per cm³ that give the coefficient the carriers' own sign, and leave the Fermi level within 0.5 eV of the gap. At 600 and 900 K it is still rising at one of those limits. At 600 and 900 K its coefficient is under 100 μV/K in size, so the carriers' own conduction of heat would leave a poor thermoelectric.", "The remaining notes are on the crystal's structure and ground state.", "In r²SCAN, a gap as narrow as this crystal's is often half the real one, or less."]}, "run_times": {"this_property": ["r²SCAN+SOC single point with band energies, 4 runs (8 atoms, 392 k-points): from 20 s (bands at 30 k-points) to 36 s (bands at 115 k-points) on 16 vCPUs (AMD EPYC), summing to 1.8 min.", "BoltzTraP2, band interpolation and Boltzmann transport (8 atoms, 10 bands, 264 irreducible k-points): 9 s on 4 vCPUs (AMD EPYC).", "BoltzTraP2, band interpolation and search for valleys (8 atoms, 10 bands, 264 irreducible k-points): 8 s on 4 vCPUs (AMD EPYC).", "Together these used 30 vCPU-minutes."]}}